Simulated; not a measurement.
{"material": "amorphous SiO₂/largely crystalline HfO₂ with an oxide layer of 50% Be and 50% Ge", "family": "dipole layers between amorphous silica and largely crystalline hafnia", "design": {"dopant": "Be", "codopant": "Ge", "share": 50}, "added_cations_1e14_per_cm2": {"Be": 3.63, "Ge": 3.63}, "method": "Learned potentials made this structure. NEP89 quenched the two films, and PET-MAD relaxed them, and then, with every mass set to 25 u, melted the middle of the stack at 5000 K, held it at 3200 K for 4.5 ps, cooled it to 1400 K in 9 ps and then to 100 K, and relaxed it. r²SCAN at 500 eV (PAW, Γ point, dipole correction) then relaxed it for up to 12 steps, towards 0.12 eV/Å. Atoms tagged 0 stayed where the potentials put them, and those tagged 2 moved as one body. The undoped stacks' and crystalline oxides' values were calculated beforehand in the DFT code, with the same PAW files. A threshold shift is the vacuum step of a blank, which is the same stack with a layer of HfO₂, less this stack's.", "check_against_measurements": "This method missed its check: for six elements, differences between mean shifts were 0.32 V off, where 0.25 was allowed and predicting no change gives 0.44. That supports a large change's direction, and not its size. The other quantities are unchecked. No measured shift was compared for Be. No measured shift was compared for Ge.", "limits": "There is no silicon channel, gate metal or fixed charge, and the layer was put at the interface by hand. The potentials have no explicit long-range electrostatics. PET-MAD's energies favour large dipoles more than r²SCAN's do, so it probably exaggerates differences between layers. The slab's free faces can set its gap. The melt's height is fixed by an assumed volume for each oxide, which the added thickness mostly repeats.", "note": "This is one small glass. Its step scatters from glass to glass by 0.6 to 1.2 V, depending on the layer, so only the mean of many is a prediction. A state's shares are as the DFT code divides it among the atoms, and another division would give other shares.", "zero_of_the_shifts": "The blank only adds HfO₂ to HfO₂, which should shift nothing, yet its vacuum step lies 0.26 ± 0.05 V from that of the stack with no layer, for an unknown cause. So the zero of these shifts is unsure by about that much, and those from the blank were mostly more negative than the measured ones.", "threshold_shift_of_all_cells_V": {"mean": 0.158, "standard_error": 0.072, "cells": 126, "mean_from_the_stack_with_no_layer": 0.423}, "left_out_of_the_mean_because": "the gap was under 0.2 eV", "r2SCAN": {"vacuum_step_hafnia_less_silica_eV": -1.057, "slab_gap_eV": 0.014, "highest_filled_state_shares": {"Si": 0.03, "O": 0.59, "Hf": 0.0, "Be": 0.0, "Ge": 0.37}, "lowest_empty_state_shares": {"Si": 0.01, "O": 0.96, "Hf": 0.02, "Be": 0.01, "Ge": 0.01}, "threshold_shift_V": -0.809, "largest_force_left_eV_per_angstrom": 0.099, "dopants": {"Be": {"effective_coordination_number": 3.22, "oxygen_bond_angstrom": 1.587, "share_of_its_oxygens_on_Si": 0.38, "share_of_its_oxygens_on_Hf": 0.62}, "Ge": {"effective_coordination_number": 3.65, "oxygen_bond_angstrom": 1.785, "share_of_its_oxygens_on_Si": 0.5, "share_of_its_oxygens_on_Hf": 0.43}}, "Si_O_Si_bridges": 38, "oxygens_on_one_Si": 20, "O_O_bonds": 0}, "structure_from_the_learned_potentials": {"cell_angstrom": [10.5, 10.5, 29.0], "elements": "Si O O O O Si O Si O O O O O O O O Si O O O O Si Si O Si Si Si Si O O O O O O O O O Si O O O Si Si O O O Si O Si Si Si Si O O Si O O O O O O O Si Si O O Si Si O Si O O O O O O O Hf O O O O O O Hf Hf Hf Hf Hf Hf Hf O O Hf Hf Hf Hf Hf Hf Hf Hf Hf Hf O O O O O Hf O O O Hf O O Hf O O O O O O O O O O O O O Hf O O Hf O O O O O Hf O O O O O Be O O Be Ge O O O Be Ge Be O O O O O O Ge O Ge", "tags": "00000110011001011111111110001000100000011011111001110100100101001111111022111212111212111222212111111221221221112122111222122212221122221112211211111111111111111111", "positions_angstrom": [[9.438, 1.567, 7.624], [3.667, 6.087, 7.783], [10.252, 8.343, 6.003], [7.912, 2.169, 7.776], [0.241, 3.894, 8.905], [1.992, 5.378, 11.915], [5.405, 10.025, 11.962], [0.986, 3.529, 7.531], [6.335, 0.138, 7.538], [5.281, 3.908, 10.652], [0.585, 8.245, 13.962], [3.45, 8.221, 9.306], [4.907, 9.695, 5.646], [4.036, 1.667, 11.467], [9.073, 8.654, 8.502], [5.923, 5.872, 12.247], [5.724, 6.313, 13.804], [6.659, 1.795, 11.677], [1.09, 5.895, 10.652], [0.292, 8.793, 17.754], [9.75, 4.134, 11.146], [5.002, 5.439, 11.023], [6.924, 0.169, 11.71], [4.315, 7.107, 14.038], [10.381, 5.093, 9.928], [6.342, 1.71, 7.893], [2.511, 9.424, 8.716], [1.383, 8.343, 6.207], [10.472, 0.249, 14.321], [2.467, 2.821, 7.654], [5.47, 8.047, 7.586], [5.261, 2.635, 7.077], [7.981, 4.702, 16.138], [9.355, 0.16, 6.843], [1.267, 4.969, 6.857], [10.402, 2.577, 6.768], [9.43, 6.233, 9.243], [3.481, 10.419, 6.058], [10.253, 1.352, 9.018], [1.852, 10.404, 9.798], [5.337, 6.411, 9.732], [2.72, 5.62, 6.537], [4.128, 0.431, 12.564], [9.997, 2.906, 13.454], [5.687, 1.764, 9.347], [3.474, 5.631, 11.4], [3.137, 10.49, 17.695], [7.583, 8.795, 6.258], [6.082, 9.27, 6.723], [5.385, 2.319, 10.82], [0.965, 6.737, 14.563], [8.693, 9.088, 10.048], [2.229, 6.995, 5.773], [0.478, 1.616, 11.416], [9.071, 9.065, 6.914], [2.196, 9.582, 5.488], [2.595, 10.276, 12.694], [1.453, 8.596, 7.813], [3.56, 4.339, 5.87], [7.503, 10.193, 10.231], [3.37, 10.364, 7.698], [10.045, 9.74, 10.666], [4.518, 7.212, 8.595], [3.714, 2.834, 6.557], [8.075, 10.414, 12.774], [8.162, 7.822, 10.883], [0.196, 3.101, 12.011], [7.874, 3.073, 16.393], [1.585, 2.272, 15.433], [0.415, 0.525, 10.243], [1.656, 3.8, 12.112], [3.457, 1.497, 5.627], [0.361, 9.831, 21.486], [3.866, 2.057, 21.694], [5.896, 0.817, 20.044], [7.781, 9.892, 15.244], [5.507, 3.382, 19.881], [7.364, 0.585, 23.074], [3.845, 6.611, 17.882], [7.36, 9.831, 21.487], [2.694, 9.472, 15.288], [7.842, 6.334, 18.874], [6.736, 2.366, 15.503], [5.612, 6.992, 23.505], [7.408, 10.182, 19.275], [3.864, 0.584, 23.073], [0.469, 4.548, 19.389], [7.224, 4.498, 19.346], [1.899, 7.366, 18.283], [2.112, 8.422, 21.97], [9.113, 3.176, 21.99], [9.111, 4.55, 23.459], [2.114, 1.735, 23.51], [9.13, 7.622, 17.99], [5.613, 8.422, 21.97], [0.257, 10.03, 19.338], [2.032, 2.581, 17.356], [3.856, 7.793, 15.806], [5.82, 0.613, 15.527], [5.301, 1.908, 18.431], [5.901, 7.179, 18.493], [7.362, 5.842, 23.084], [3.862, 5.842, 23.084], [9.152, 0.657, 19.162], [9.112, 6.991, 23.505], [5.611, 9.796, 23.437], [5.973, 7.002, 16.413], [2.11, 4.55, 23.459], [5.614, 3.174, 21.991], [5.852, 5.031, 17.801], [5.541, 8.805, 19.816], [1.849, 8.625, 19.851], [0.362, 5.841, 23.083], [9.149, 8.692, 19.83], [3.86, 4.582, 21.505], [0.363, 0.585, 23.073], [9.119, 3.785, 19.861], [0.078, 6.28, 18.35], [5.421, 9.147, 15.598], [0.361, 4.583, 21.503], [5.612, 4.55, 23.458], [7.363, 4.584, 21.504], [2.183, 5.822, 19.578], [0.363, 2.06, 21.694], [9.115, 9.794, 23.438], [2.111, 6.991, 23.503], [0.571, 3.746, 17.589], [3.863, 7.305, 21.688], [0.362, 7.305, 21.686], [9.113, 8.421, 21.97], [5.751, 5.068, 14.807], [3.778, 0.507, 19.095], [2.114, 3.174, 21.99], [9.114, 1.734, 23.512], [7.362, 7.305, 21.687], [7.364, 2.06, 21.696], [3.806, 3.37, 17.823], [10.226, 5.785, 14.85], [3.982, 4.877, 19.271], [5.615, 1.734, 23.512], [2.114, 9.797, 23.438], [2.046, 3.267, 19.796], [7.335, 8.67, 17.887], [3.858, 9.83, 21.485], [6.241, 5.328, 16.254], [7.324, 2.927, 17.953], [9.261, 2.255, 16.072], [8.906, 5.832, 15.537], [7.065, 8.242, 15.523], [1.93, 6.9, 15.912], [1.606, 0.628, 17.908], [4.003, 1.008, 16.726], [8.762, 10.202, 14.068], [10.483, 2.008, 14.859], [4.669, 10.211, 20.098], [6.965, 7.382, 13.975], [8.583, 7.315, 16.063], [5.533, 5.96, 20.036], [1.787, 6.104, 13.313], [3.282, 8.916, 17.599], [4.659, 0.961, 13.978], [1.546, 9.713, 14.043], [6.443, 0.525, 17.575], [7.909, 6.161, 10.325]]}, "structure_after_r2SCAN": {"cell_angstrom": [10.5, 10.5, 29.0], "elements": "Si O O O O Si O Si O O O O O O O O Si O O O O Si Si O Si Si Si Si O O O O O O O O O Si O O O Si Si O O O Si O Si Si Si Si O O Si O O O O O O O Si Si O O Si Si O Si O O O O O O O Hf O O O O O O Hf Hf Hf Hf Hf Hf Hf O O Hf Hf Hf Hf Hf Hf Hf Hf Hf Hf O O O O O Hf O O O Hf O O Hf O O O O O O O O O O O O O Hf O O Hf O O O O O Hf O O O O O Be O O Be Ge O O O Be Ge Be O O O O O O Ge O Ge", "tags": "00000110011001011111111110001000100000011011111001110100100101001111111022111212111212111222212111111221221221112122111222122212221122221112211211111111111111111111", "positions_angstrom": [[9.438, 1.567, 7.624], [3.667, 6.087, 7.783], [10.252, 8.343, 6.003], [7.912, 2.169, 7.776], [0.241, 3.894, 8.905], [2.086, 5.414, 11.887], [5.608, 10.223, 12.052], [0.986, 3.529, 7.531], [6.335, 0.138, 7.538], [5.724, 4.072, 10.728], [0.898, 8.484, 13.89], [3.45, 8.221, 9.306], [4.907, 9.695, 5.646], [4.328, 1.949, 11.613], [9.073, 8.654, 8.502], [5.994, 6.181, 12.248], [5.951, 6.637, 13.819], [6.969, 1.913, 11.631], [1.166, 5.896, 10.611], [0.632, 9.209, 17.865], [9.765, 4.198, 11.149], [5.138, 5.525, 11.054], [7.139, 0.284, 11.728], [4.582, 7.449, 14.114], [10.428, 5.101, 9.922], [6.342, 1.71, 7.893], [2.511, 9.424, 8.716], [1.383, 8.343, 6.207], [10.693, 0.462, 14.374], [2.467, 2.821, 7.654], [5.47, 8.047, 7.586], [5.261, 2.635, 7.077], [8.272, 5.052, 16.098], [9.355, 0.16, 6.843], [1.267, 4.969, 6.857], [10.402, 2.577, 6.768], [9.43, 6.233, 9.243], [3.481, 10.419, 6.058], [10.253, 1.352, 9.018], [1.9, 10.44, 9.804], [5.407, 6.468, 9.73], [2.72, 5.62, 6.537], [4.389, 0.686, 12.665], [10.002, 2.986, 13.458], [5.748, 1.849, 9.375], [3.587, 5.448, 11.339], [3.452, 10.891, 17.804], [7.583, 8.795, 6.258], [6.082, 9.27, 6.723], [5.664, 2.468, 10.848], [1.272, 6.976, 14.494], [8.775, 9.142, 10.039], [2.229, 6.995, 5.773], [0.516, 1.685, 11.401], [9.071, 9.065, 6.914], [2.196, 9.582, 5.488], [2.84, 10.577, 12.747], [1.453, 8.596, 7.813], [3.56, 4.339, 5.87], [7.595, 10.24, 10.232], [3.37, 10.364, 7.698], [10.136, 9.751, 10.658], [4.518, 7.212, 8.595], [3.714, 2.834, 6.557], [8.328, 10.501, 12.744], [8.245, 7.888, 10.929], [0.207, 3.156, 12.012], [8.187, 3.431, 16.405], [1.805, 2.572, 15.312], [0.465, 0.57, 10.236], [1.646, 3.882, 12.183], [3.457, 1.497, 5.627], [0.737, 10.304, 21.597], [4.242, 2.53, 21.805], [6.241, 1.258, 20.147], [8.041, 10.2, 15.253], [5.858, 3.814, 19.958], [7.74, 1.057, 23.186], [4.175, 6.999, 17.957], [7.736, 10.303, 21.599], [2.948, 9.758, 15.305], [8.109, 6.751, 18.872], [7.049, 2.692, 15.543], [5.988, 7.464, 23.617], [7.764, 10.611, 19.391], [4.24, 1.056, 23.185], [0.854, 4.956, 19.49], [7.594, 4.934, 19.461], [2.217, 7.812, 18.453], [2.488, 8.895, 22.082], [9.489, 3.648, 22.101], [9.487, 5.022, 23.571], [2.49, 2.207, 23.621], [9.464, 8.038, 18.064], [5.989, 8.894, 22.081], [0.577, 10.469, 19.45], [2.389, 2.937, 17.184], [4.066, 8.136, 15.875], [6.158, 0.91, 15.623], [5.612, 2.314, 18.542], [6.188, 7.681, 18.578], [7.738, 6.314, 23.196], [4.238, 6.314, 23.196], [9.484, 1.099, 19.246], [9.488, 7.463, 23.617], [5.987, 10.268, 23.548], [6.331, 7.264, 16.528], [2.486, 5.022, 23.57], [5.99, 3.646, 22.102], [6.214, 5.236, 17.784], [5.884, 9.245, 19.904], [2.21, 9.102, 19.948], [0.738, 6.313, 23.195], [9.497, 9.123, 19.913], [4.236, 5.054, 21.616], [0.739, 1.057, 23.185], [9.478, 4.24, 19.936], [0.406, 6.683, 18.462], [5.738, 9.422, 15.809], [0.737, 5.055, 21.615], [5.988, 5.022, 23.57], [7.739, 5.056, 21.615], [2.512, 6.297, 19.73], [0.739, 2.532, 21.806], [9.491, 10.267, 23.55], [2.487, 7.463, 23.615], [1.015, 4.099, 17.699], [4.239, 7.778, 21.8], [0.738, 7.777, 21.798], [9.489, 8.893, 22.082], [6.006, 5.387, 14.83], [4.121, 0.886, 19.185], [2.49, 3.646, 22.102], [9.49, 2.206, 23.623], [7.738, 7.777, 21.799], [7.74, 2.532, 21.807], [4.085, 3.734, 17.917], [10.508, 6.072, 14.829], [4.22, 5.222, 19.407], [5.991, 2.206, 23.624], [2.49, 10.269, 23.55], [2.507, 3.81, 19.985], [7.68, 9.101, 17.98], [4.234, 10.302, 21.597], [6.61, 5.636, 16.255], [7.645, 3.377, 17.99], [9.586, 2.608, 16.174], [9.23, 6.196, 15.566], [7.369, 8.53, 15.576], [2.249, 7.155, 15.822], [1.943, 1.077, 17.975], [4.308, 1.367, 16.789], [9.02, 10.418, 14.049], [10.679, 2.233, 14.865], [5.021, 10.66, 20.222], [7.224, 7.657, 14.025], [8.919, 7.675, 16.118], [5.868, 6.347, 20.002], [2.029, 6.286, 13.22], [3.558, 9.313, 17.654], [4.966, 1.164, 14.083], [1.798, 9.972, 14.056], [6.783, 0.964, 17.665], [7.972, 6.276, 10.332]]}, "run_times": ["melt and quench of 2 cells with the learned potential PET-MAD, 64 runs (164 atoms): 3,076 to 6,267 s each on 4 vCPUs (AMD EPYC).", "r²SCAN relaxation, 128 runs (164 atoms): 103 to 547 s each on 16 vCPUs (AMD EPYC, Intel Xeon).", "HSE06 single point, 4 runs (164 atoms): 415 to 1,285 s each on 16 vCPUs (AMD EPYC, Intel Xeon)."]}